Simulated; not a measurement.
{"formula": "RuBr4", "space_group": "P2/m", "property": "relaxed structure and formation energy", "method": {"name": "r²SCAN+rVV10", "program": "dft", "known_error": "On crystals of molecules or chains in our tests, it missed measured formation enthalpies by 0.07 eV per atom and volumes by 3% on average. Its competing phases and elements may have used any of our builds. Put on one zero, their energies agreed within 0.13 meV per atom in nine of ten, but about one magnetic run in fifty ended in another state."}, "notes": ["The hull is built from a list of measured and predicted phases of these elements, in the same method. Most of those were relaxed by a learned potential and then loosely by DFT, which in a few left the potential's cell as it was.", "In our tests the cohesive energies of 22 transition metals missed by 0.4 eV per atom on average, and a compound carries its elements' errors in proportion.", "A label such as Br1 counts that element's sites, in the structure's order.", "The formation energy is relative to hcp Ru and solid Br₂.", "Its gap is called direct or indirect in the zone of the magnetic cell, which is 4 times as large as the crystal's primitive cell and folds its bands.", "Without a U, the gap in r²SCAN+rVV10 of a compound with moments on an open d shell can be several times too narrow.", "The calculation leaves out spin–orbit coupling, which is strong on Ru, and can change or remove the moments, and with them the order and any gap.", "r²SCAN+rVV10 can choose the wrong magnetic order, or give one to a crystal that really has none."], "caution": "Some of these results are doubtful; see the notes after them.", "structure": {"cell": {"a": 5.875, "b": 3.715, "c": 6.222, "beta": 92.31}, "sites": [["Ru", "1a", 0, 0, 0], ["Br", "2m", 0.262, 0, 0.3092], ["Br", "2n", 0.2226, 0.5, 0.8332]], "relaxed_in": "r²SCAN+rVV10", "before_relaxation": {"source": "a calculated one from the Alexandria database", "space_group": "P2/m", "cell": {"a": 6.358, "b": 3.786, "c": 6.795, "beta": 95.71}, "sites": [["Ru", "1a", 0, 0, 0], ["Br", "2m", 0.2575, 0, 0.2901], ["Br", "2n", 0.1989, 0.5, 0.851]]}}, "values": {"formation_energy_eV_per_atom": -0.362, "energy_above_hull_meV_per_atom": 0, "cohesive_energy_eV_per_atom": 2.89, "band_gap_eV": 0.77, "gap_is_direct": false, "least_direct_gap_eV": 0.8, "density_g_per_cm3": 5.15, "volume_Å3_per_atom": 27.13, "magnetic_order": "antiferromagnetic", "kind_of_order_is_decided_in_this_method": true, "net_moment_μB_per_formula_unit": 0.0, "dimensions_of_bonding": 1, "is_polar": false, "nearest_neighbours_Å": {"Ru–Br": 2.41}, "neighbours": {"Ru": "6 Br (2 at 2.41 and 4 at 2.52 Å) [RuBr₆ octahedron, angles 85 to 95°]", "Br1": "1 Ru at 2.41 Å", "Br2": "2 Ru at 2.52 Å (95° apart)"}, "shortest_distances_of_other_pairs_Å": {"Ru–Ru": 3.71}, "lowest_mixture_of_other_formulas": [{"formula": "RuBr5", "space_group": "P-1", "share_of_atoms": 0.6, "formation_energy_eV_per_atom": -0.283, "structure_is_from": "OQMD"}, {"formula": "RuBr3", "space_group": "Pmmn", "share_of_atoms": 0.4, "formation_energy_eV_per_atom": -0.405, "structure_is_from": "the Materials Project"}], "energy_above_that_mixture_meV_per_atom": -30}, "notes_on_the_results": {"notes": ["DFT reaches this structure both by itself and after a learned potential has taken the relaxation's first steps. No distortion of lower symmetry was looked for, except any that an order of spins or orbitals brings, so the crystal may be unstable against one.", "Through its 6 Br, Ru shares edges with 2 Ru.", "The strongest bonds, judged by their lengths, form chains, and the shortest contact between those is Br–Br at 3.60 Å.", "Another structure of this formula, one built by analogy with a form of TcBr₄, in space group Pbca, lies 19 meV per atom above the crystal.", "In its magnetic order, a distortion shifts atoms by up to 0.01 Å, which is averaged out in the structure that is given."]}, "run_times": {"relaxation_and_ground_state": ["The learned potential PET-MAD, first guess at the structure, which DFT may not use (5 atoms): 13 s on 4 vCPUs (AMD EPYC).", "r²SCAN+rVV10 single point, 19 runs: from 4 s (5 atoms, 60 k-points, spin-polarised) to 9 s (10 atoms, 48 k-points, spin-polarised, light settings) on 4 vCPUs (AMD EPYC), summing to 2.3 min.", "r²SCAN+rVV10 single point, 9 runs (spin-polarised): from 3 s (10 atoms, 4×4×4 k-mesh, light settings) to 17 s (20 atoms, 32 k-points, light settings) on 16 vCPUs, summing to 81 s.", "r²SCAN+rVV10 relaxation, 8 runs (spin-polarised): from 5 s (5 atoms, 72 k-points, 2 steps) to 18 s (5 atoms, 144 k-points, 8 steps) on 16 vCPUs, summing to 71 s.", "r²SCAN+rVV10 relaxation (5 atoms, 54 k-points, spin-polarised, 5 steps): 10 s on 4 vCPUs (AMD EPYC).", "r²SCAN+rVV10 single point with band energies, 3 runs (20 atoms, 80 k-points, spin-polarised): from 18 s (bands at 41 k-points) to 65 s (bands at 93 k-points) on 16 vCPUs, summing to 1.8 min.", "Together these used 79 vCPU-minutes."]}}